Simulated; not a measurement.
{"formula": "Ti2Pd2AlSb", "space_group": "I-42d", "property": "point defect", "of": {"defect": "Se on Sb's site"}, "method": {"name": "HSE06 supercell at one k-point, with the atoms held where r²SCAN left them after a search in PBEsol, and corrected for its size", "program": "VASP 6.6.1, with our DFT code for the band gap and the permittivities, and pydefect 0.10.1 for the correction"}, "notes": ["Charges from +1 to −1 were calculated, in a supercell of 60 atoms whose images lie 11.4 Å apart. There, at one mean-value k-point, away from Γ, VASP relaxed ten defect structures with PBEsol, and then, with r²SCAN, the best at each charge that the defect held. A relaxation stops, often at its first step in the second functional, once it is predicted to gain under 4 meV more in the first or 8 meV in the second, and that gain is counted. One that runs out of steps may have up to 50 meV left. The size correction (after Kumagai and Oba) uses a static permittivity of 27 to 28 by axis.", "Only the nearest neighbours are listed, so longer bonds may be left out.", "A shallow level's depth isn't the hybrid's own, since the model takes its mass and permittivity from the study in r²SCAN.", "The remaining notes are on the crystal's structure and ground state.", "In an intermetallic compound, boride, carbide or silicide of a transition metal, the gap in r²SCAN can be too wide as well as too narrow."], "caution": "Some of these results are doubtful; see the notes after them.", "values": {"host_band_gap_eV": 0.86, "stable_charges": [1, 0], "further_charges_may_be_stable": true, "transition_levels": [{"charges": "+1/0", "above_valence_band_eV": 0.85, "below_conduction_band_eV": 0.02, "kind": "shallow donor"}]}, "structure": {"cell": {"a": 6.075, "c": 12.145}, "sites": [["Ti", "8c", 0, 0, 0.2448], ["Pd", "8d", 0.2383, 0.25, 0.125], ["Al", "4a", 0, 0, 0], ["Sb", "4b", 0, 0, 0.5]], "relaxed_in": "r²SCAN", "starting_structure": "a calculated one from the Open Quantum Materials Database"}, "ground_state": {"method": "r²SCAN", "program": "our DFT code", "energy_above_hull_meV_per_atom": 59, "magnetic_order": "none"}, "notes_on_the_results": {"notes": ["VASP then ran HSE06 on two of the defect's structures and on the perfect cell, with the atoms held. Those are the states that were stable in r²SCAN or might become so, and the hybrid hasn't tested any other charge. The valence-band top is the perfect cell's highest level, moved by r²SCAN's step from its k-point to the true top, and the gap of 0.9 eV is HSE06's by our DFT code. These values leave out spin–orbit coupling, which narrows the ground state's gap by 0.03 eV.", "As the Fermi level rises through the gap, the defect's charge goes from +1 to 0. (+1/0) is shallow: no deeper state of its electron was found, and a hydrogen-like model with a calculated band mass of 0.97 free-electron masses binds it by roughly 0.018 eV. No negative state was found to be stable in the gap.", "Counting from the valence-band top, the study from r²SCAN's energies, in the same gap, has (+1/0) shallow, about 0.018 eV from the conduction-band bottom by a hydrogen-like model.", "At a charge of +1, it has 4 Pd at 2.63 Å and 6 Ti at 3.03 to 3.10 Å, where Sb had 4 Pd at 2.67 Å and 6 Ti at 3.04 to 3.10 Å.", "In HSE06 some of the charge is in a band at a charge of 0, so that state is left out.", "This method can miss carriers that trap themselves on low-spin Co in its oxides, so it may miss one on Pd here, and a shallow level may in truth be deep. At a charge of −1 the extra electrons spread widely from each of the search's usual starting structures that settled in PBEsol, whose conduction band lies too low. So four distorted starting structures were relaxed again at a k-point where that band lies 0.13 eV higher. None gave a settled structure with those electrons localised in the gap. A DX centre isn't ruled out.", "These further numbers aren't settled. A state at a charge of 0 isn't counted, since some of the charge is in a band. If it is counted, then by HSE06's own states, at +1 and 0, (+1/0) lies 0.02 eV inside the conduction band. The energy of so spread an electron depends on the cell. At its one k-point, the perfect crystal's lowest empty level lies 0.23 eV above the conduction-band bottom, and the electron gains up to 0.12 eV by exchange with itself."], "on_the_method": {"known_error": "Twenty donors' levels were 0.13 eV from measured ones on average, but the eight deeper than 0.1 eV were 0.3 off and the worst 1.2."}}, "run_times": {"this_property": ["Our DFT code, r²SCAN single point (12 atoms, 75 k-points): 6 s on 4 vCPUs (AMD EPYC).", "Our DFT code, HSE06 single point with band energies (12 atoms, 75 k-points, bands at 2 k-points): 3.9 min on 16 vCPUs (Intel Xeon).", "Our DFT code, r²SCAN single point with band energies (12 atoms, 75 k-points, bands at 4 k-points): 15 s on 4 vCPUs (Intel Xeon).", "Our DFT code, r²SCAN DFPT Γ-point phonons, permittivity and Born charges with their ground state (12 atoms, 200 k-points, further k-points of its own for the field's response): 2.5 min on 16 vCPUs (Intel Xeon).", "pydefect, finite-size charge corrections, 10 runs: 2 s each on 4 vCPUs (AMD EPYC), summing to 20 s.", "Its runs, timed or not, include those on the perfect crystal, and the semilocal search for the defect's structures."]}}